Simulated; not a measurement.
{"formula": "MgGaAlS4", "space_group": "I-4", "property": "refractive index and optical absorption", "method": {"name": "r²SCAN by independent particles, moved to HSE06's gap, without excitons, local fields, phonons or spin–orbit coupling", "program": "dft", "known_error": "In our tests on 54 crystals with direct gaps over 1.2 eV, it missed the refractive index measured below the gap by 3% on average, while Abbe numbers were about a quarter too high, and absorption near the edge was often only half the measured."}, "notes": ["The remaining notes are on the crystal's structure and ground state.", "The gap in r²SCAN is typically 20 to 30% too narrow, by our tests."], "structure": {"cell": {"a": 5.52, "c": 10.179}, "sites": [["Mg", "2a", 0, 0, 0], ["Ga", "2b", 0, 0, 0.5], ["Al", "2c", 0, 0.5, 0.25], ["S", "8g", 0.2314, 0.242, 0.3676]], "relaxed_in": "r²SCAN", "starting_structure": "a calculated one, made by putting other elements into a structure from the Materials Project or the Crystallography Open Database and relaxing it with the learned potential PET-OMat"}, "values": {"refractive_index_at_long_wavelengths": 2.15, "electronic_permittivity": 4.61, "refractive_index_at_589_nm": 2.22, "refractive_index_at_589_nm_by_polarisation": {"across c": 2.22, "along c": 2.23}, "birefringence_at_long_wavelengths": 0.012, "birefringence_at_589_nm": 0.018, "abbe_number": 22, "onset_of_direct_absorption_at_1_per_μm_eV": 4.29, "onset_above_band_gap_eV": 0.06, "onset_of_direct_absorption_at_10_per_μm_eV": 4.74, "direct_absorption_at_589_nm_per_μm": 0, "efficiency_of_an_ideal_solar_cell_0.5_μm_thick_by_direct_absorption_percent": 0.0}, "ground_state": {"method": "r²SCAN", "program": "dft", "energy_above_hull_meV_per_atom": 8, "magnetic_order": "none"}, "notes_on_the_results": {"notes": ["Every transition is moved up by 0.54 eV, which makes the least direct gap 4.25 eV, as in HSE06. The band gap in HSE06 is 4.23 eV, and without phonons nothing is absorbed between the two.", "The transition across r²SCAN's least direct gap, at Γ, is allowed: its Kane energy 2|p|²/m is 7.88 eV, as a mean over polarisations (7.1 across c and 9.4 along c). That is summed over the 3 transitions within about 0.03 eV of the lowest.", "The polarisations' onsets lie close together: their spread, from where one reaches 1 per μm to where all do, is 0.03 eV.", "Up to 11 eV, the mean ε₂, smoothed, has peaks of 2.9 at 5.0 eV and 9.3 at 7.1 eV.", "The onsets share the error of HSE06's gap. In our tests on crystals other than halides to which it gave 4 to 6 eV, HSE06 missed 14 measured band gaps by 0.4 eV on average, nearly always too narrow, and 28 edges of absorption by as much, either way."]}, "run_times": {"this_property": ["HSE06 single point with band energies (7 atoms, 32 k-points, bands at 3 k-points): 11 s on 16 vCPUs (AMD EPYC).", "r²SCAN single point with independent-particle optics, 2 runs (7 atoms, 5×5×5 k-mesh): 9 s (1 k-point for the optics, 16 empty bands) and 43 s (30 empty bands) on 4 vCPUs (Intel Xeon).", "Together these used 6.4 vCPU-minutes."]}}